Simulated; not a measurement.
{"conductor": "WSi2 (C11b)", "boundary": "(101)[010] symmetric tilt boundary", "disorientation_deg": 45, "series": ["The resistance of grain boundaries in WSi2 (C11b): symmetric tilt about [010]", "The resistance of grain boundaries in WSi2 (C11b): twins by 180° about the boundary's normal", "The resistance of the (101)[010] symmetric tilt boundary in C11b conductors"], "method": "Landauer transmission at zero bias between two semi-infinite perfect crystals, from plane-wave PAW DFT in our DFT code, in r²SCAN, PBEsol, LAK (the meta-GGA of Lebeda, Aschebrock and Kümmel) and PBEsol+SOC (with spin–orbit coupling), all on one structure. The junction's potential comes from a slab of 69 atoms, with about 25 Å or more of each crystal, k-points that span 38 Å or more, a Gaussian smearing of 0.1 eV and no search for lower electronic states. The program then solved that slab again with Fermi–Dirac occupations at 300 K, on k-points that it chose for an error of 1% in the resistance (751 inequivalent ones in r²SCAN, where the table of runs counts the first run's). Each crystal's potential comes from a bulk run of its own. The plane waves fade out smoothly around 330 eV in r²SCAN, 330 eV in PBEsol, 570 eV in LAK and 330 eV in PBEsol+SOC. The conductance per area, G, is averaged over the electrons' energies at 300 K, with the atoms at rest, and is summed over 1,171 inequivalent k-points in r²SCAN, which the program refined. With G₁ and G₂ the perfect crystals' ballistic conductances, the specific resistance is 1/G − (1/G₁ + 1/G₂)/2, a formula that takes the arriving electrons' directions to be randomised. 1 fΩ m² is 10⁻¹⁵ Ω m².", "structure_found_by": "The clean boundary is flat, ordered and at 0 K. 1,018 trials on interatomic potentials, ranked by the learned potential PET-MAD, proposed its forms, at the crystal's own composition. r²SCAN relaxed the best in a periodic bicrystal, whose boundaries are about 12 Å apart, and this is the lowest that ended soundly, or the simplest that ties with it. It was then set between two perfect crystals at r²SCAN's lattice, which were held at the offset of that bicrystal's grains, and r²SCAN relaxed the 19 Å between them again, in a slab with about 7 Å or more of each.", "tests": "On 15 ordered grain boundaries in 11 conductors, 25 Å of each crystal in the slab changed the resistance by at most 0.5%. Relaxing a region about 10 Å thicker around each of those boundaries changed its resistance by at most 2%. As a second code, SIESTA with TBtrans repeated 200 of our smaller ordered boundaries in PBEsol, on the same structures and by the same formula. Of those, 95 had a guest, and 183 were drawn at random. It gave no result on 2 more. Our DFT code's whole resistance differed from SIESTA's by a median 1.3%, and by at most 20%.", "lab_check": "We found no usable measurement of the resistance of a boundary or fault in such a compound. On elemental metals' clean boundaries this method missed its lab check, as in earlier studies, since real polycrystals resisted up to several times as much.", "doubts": ["Some of these results are doubtful; see the notes after them."], "results": {"r²SCAN": {"specific_resistance_fOhm_m2": 3.22, "conductance_per_fOhm_m2": 0.09912, "perfect_crystal's_ballistic_conductance_per_fOhm_m2": 0.146, "percent_of_channels_reflected": 31.9, "program's_estimate_of_the_k_sum's_error_in_the_conductance_percent": 0.5}, "PBEsol": {"specific_resistance_fOhm_m2": 3.13, "conductance_per_fOhm_m2": 0.1047, "perfect_crystal's_ballistic_conductance_per_fOhm_m2": 0.156, "percent_of_channels_reflected": 32.8, "program's_estimate_of_the_k_sum's_error_in_the_conductance_percent": 0.4}, "LAK": {"specific_resistance_fOhm_m2": 3.56, "conductance_per_fOhm_m2": 0.0936, "perfect_crystal's_ballistic_conductance_per_fOhm_m2": 0.14, "percent_of_channels_reflected": 33.3, "program's_estimate_of_the_k_sum's_error_in_the_conductance_percent": 0.5}, "PBEsol+SOC": {"specific_resistance_fOhm_m2": 3.13, "conductance_per_fOhm_m2": 0.1023, "perfect_crystal's_ballistic_conductance_per_fOhm_m2": 0.15, "percent_of_channels_reflected": 32.0, "program's_estimate_of_the_k_sum's_error_in_the_conductance_percent": 0.5}}, "range_across_methods_as_percent_of_their_mean": 13.1, "resistivity_that_one_such_boundary_across_a_line_every_10_nm_would_add_uOhm_cm": {"r²SCAN": 32.2, "PBEsol": 31.3, "LAK": 35.6, "PBEsol+SOC": 31.3}, "copper_calculated_likewise": {"boundary": "Σ5 (210)[001] symmetric tilt boundary", "specific_resistance_fOhm_m2": {"r²SCAN": 0.142, "PBEsol": 0.14, "LAK": 0.146}, "this_boundary's_over_that": {"r²SCAN": 23, "PBEsol": 22, "LAK": 24}}, "the_boundary": {"about": "In r²SCAN, for the clean boundary in the periodic bicrystal. A bond joins unlike atoms within 3.27 Å. An atom is disturbed if its neighbours lie, as a root mean square, over a tenth of the shortest bond from their places in either grain.", "lattice_constants_A": [3.212, 3.212, 7.804], "energy_J_m2": 0.65, "excess_volume_A3_per_A2": 0.07, "repeat's_area_A2": 13.6, "the_boundary's_plane_is": "a mirror", "disturbed_atoms_per_nm2": 36.9, "net_bonds_missing_per_nm2": 0.0, "shortest_distances_A": {"bicrystal": {"Si–Si": 2.25, "Si–W": 2.55, "W–W": 3.21}, "bulk": {"Si–Si": 2.58, "Si–W": 2.61, "W–W": 3.21}}}, "its_electrons": {"method": "r²SCAN", "percent_reflected_at_0.15_eV_below_the_Fermi_level_at_it_and_0.15_eV_above": [46, 31, 29], "least_and_most_Bader_charge_e": {"between_the_crystals": {"W": [0.08, 0.27], "Si": [-0.1, -0.04]}, "in_the_lower_crystal": {"W": 0.08, "Si": -0.04}}}, "structure": {"repeat_in_the_plane_A": [[3.2116, 0.0, 0.0], [-1.6058, 4.2194, 0.0]], "lower_crystal": {"fills_the_heights_below_A": 2.507, "vectors_A": [[3.2116, 0.0, 0.0], [1.6058, 4.2194, 0.0], [0.0, -1.2223, 2.9699]], "atoms_A": [["W", 0.803, 2.11, 5.974], ["Si", 0.803, 4.526, 6.968], ["Si", 0.803, 6.91, 7.949]]}, "atoms_between_A": [["W", 0.803, 3.334, 3.014], ["Si", 2.409, 1.532, 3.997], ["Si", -0.803, 3.918, 4.978], ["W", 0.803, 2.116, 5.983], ["Si", 2.409, 0.312, 6.963], ["Si", -0.803, 2.702, 7.951], ["W", 0.803, 0.893, 8.947], ["Si", 0.803, 3.311, 9.991], ["Si", 2.409, 1.519, 10.823], ["W", -0.803, 3.908, 11.948], ["Si", 2.409, 1.519, 13.073], ["Si", 0.803, 3.311, 13.905], ["W", 0.803, 0.893, 14.949], ["Si", -0.803, 2.702, 15.945], ["Si", 2.409, 0.312, 16.933], ["W", 0.803, 2.116, 17.913], ["Si", -0.803, 3.918, 18.918], ["Si", 2.409, 1.532, 19.899], ["W", 0.803, 3.334, 20.882]], "upper_crystal": {"fills_the_heights_above_A": 21.389, "vectors_A": [[-3.2116, 0.0, 0.0], [-1.6058, -4.2194, 0.0], [0.0, 1.2223, 2.9699]], "atoms_A": [["W", 0.803, 2.11, 17.922], ["Si", 0.803, -0.307, 18.916], ["Si", 0.803, -2.69, 19.897]]}}, "notes_on_the_results": {"doubts": ["In r²SCAN, PBEsol, LAK and PBEsol+SOC: a crystal has few channels. ", "In the transmission's longer slab r²SCAN leaves a force of 0.20 eV/Å on a relaxed atom."]}, "run_times": ["r²SCAN relaxation between two leads, in our DFT code (33 atoms): 22 s on 16 vCPUs (AMD EPYC).", "r²SCAN transmission in our DFT code (69 atoms): 2,927 s on 32 vCPUs (AMD EPYC).", "PBEsol transmission in our DFT code (69 atoms): 3,050 s on 32 vCPUs (AMD EPYC).", "LAK transmission in our DFT code (69 atoms): 16,247 s on 32 vCPUs (AMD EPYC).", "PBEsol+SOC transmission in our DFT code (69 atoms): 317 s on one H200."]}